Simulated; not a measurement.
{"formula": "K2SiF6", "space_group": "P6_3mc", "property": "infrared spectrum", "method": {"name": "r²SCAN, from the harmonic vibrations at Γ and the Born charges", "program": "dft", "known_error": "In our tests of r²SCAN on 200 measured infrared and Raman lines of 41 crystals, half of the frequencies were within 1.6% and nine in ten within 7%, soft ones worst, but no intensity was compared with a measurement."}, "notes": ["By symmetry, the optical modes are 9E2, seen in Raman spectra alone; 6A1 + 8E1, seen in both Raman and infrared spectra; and 2A2 + 7B1 + 2B2, seen in neither.", "Only a few kinds of bond are examined in naming a mode's motion, so it may also stretch others.", "The lines are at their harmonic, transverse frequencies. Stability away from Γ wasn't calculated. Intensities are areas, averaged over directions and for a mole of the formula as it's written. A relative one has the largest as 100, and is null where symmetry forbids the line. Brackets give the direction of the field that is absorbed. Only the main shares of the kinetic energy are given.", "The remaining notes are on the crystal's structure and ground state.", "The gap of a halide in r²SCAN is typically 25 to 35% too narrow, by our tests."], "structure": {"cell": {"a": 5.596, "c": 9.142}, "sites": [["K", "2a", 0, 0, 0], ["K", "2b", "1/3", "2/3", 0.2214], ["Si", "2b", "1/3", "2/3", 0.8393], ["F", "6c", 0.1887, 0.8113, 0.7351], ["F", "6c", 0.4756, 0.5244, 0.9479]], "relaxed_in": "r²SCAN", "starting_structure": "a measured one from the Crystallography Open Database"}, "values": {"infrared_active_lines": 14, "strongest_line_cm-1": 717, "its_intensity_km_per_mol": 1116, "total_intensity_km_per_mol": 2253, "highest_polar_longitudinal_frequency_cm-1": 802, "lines": [{"frequency_cm-1": 60, "symmetry": "E2", "relative_intensity": null, "raman_active": true, "kinetic_energy": "F 62%, K 24%", "motion": "shifts SiF₆ groups"}, {"frequency_cm-1": 73, "symmetry": "E2", "relative_intensity": null, "raman_active": true, "kinetic_energy": "F 88%", "motion": "turns SiF₆ groups"}, {"frequency_cm-1": 87, "symmetry": "B2", "relative_intensity": null, "raman_active": false, "kinetic_energy": "F 100%", "motion": "turns SiF₆ groups"}, {"frequency_cm-1": 87, "symmetry": "E1 (⊥ c)", "relative_intensity": 0, "raman_active": true, "kinetic_energy": "F 97%", "motion": "turns SiF₆ groups"}, {"frequency_cm-1": 98, "symmetry": "A2", "relative_intensity": null, "raman_active": false, "kinetic_energy": "F 100%", "motion": "turns SiF₆ groups"}, {"frequency_cm-1": 99, "symmetry": "A1 (∥ c)", "relative_intensity": 5, "raman_active": true, "kinetic_energy": "K 82%"}, {"frequency_cm-1": 113, "symmetry": "B1", "relative_intensity": null, "raman_active": false, "kinetic_energy": "K 51%, F 41%"}, {"frequency_cm-1": 118, "symmetry": "E2", "relative_intensity": null, "raman_active": true, "kinetic_energy": "K 87%"}, {"frequency_cm-1": 123, "symmetry": "B1", "relative_intensity": null, "raman_active": false, "kinetic_energy": "K 49%, F 36%, Si 15%"}, {"frequency_cm-1": 128, "symmetry": "E1 (⊥ c)", "relative_intensity": 9, "raman_active": true, "kinetic_energy": "K 84%"}, {"frequency_cm-1": 137, "symmetry": "A1 (∥ c)", "relative_intensity": 5, "raman_active": true, "kinetic_energy": "K 82%"}, {"frequency_cm-1": 148, "symmetry": "B1", "relative_intensity": null, "raman_active": false, "kinetic_energy": "K 99%"}, {"frequency_cm-1": 150, "symmetry": "E2", "relative_intensity": null, "raman_active": true, "kinetic_energy": "K 78%, F 19%"}, {"frequency_cm-1": 150, "symmetry": "E1 (⊥ c)", "relative_intensity": 14, "raman_active": true, "kinetic_energy": "K 78%, F 19%"}, {"frequency_cm-1": 262, "symmetry": "E1 (⊥ c)", "relative_intensity": 0, "raman_active": true, "kinetic_energy": "F 100%", "motion": "bends SiF₆ groups"}, {"frequency_cm-1": 267, "symmetry": "E2", "relative_intensity": null, "raman_active": true, "kinetic_energy": "F 100%", "motion": "bends SiF₆ groups"}, {"frequency_cm-1": 272, "symmetry": "A2", "relative_intensity": null, "raman_active": false, "kinetic_energy": "F 100%", "motion": "bends SiF₆ groups"}, {"frequency_cm-1": 275, "symmetry": "B2", "relative_intensity": null, "raman_active": false, "kinetic_energy": "F 100%", "motion": "bends SiF₆ groups"}, {"frequency_cm-1": 397, "symmetry": "A1 (∥ c)", "relative_intensity": 0, "raman_active": true, "kinetic_energy": "F 99%", "motion": "bends SiF₆ groups"}, {"frequency_cm-1": 398, "symmetry": "B1", "relative_intensity": null, "raman_active": false, "kinetic_energy": "F 99%", "motion": "bends SiF₆ groups"}, {"frequency_cm-1": 401, "symmetry": "E2", "relative_intensity": null, "raman_active": true, "kinetic_energy": "F 100%", "motion": "bends SiF₆ groups"}, {"frequency_cm-1": 403, "symmetry": "E1 (⊥ c)", "relative_intensity": 0, "raman_active": true, "kinetic_energy": "F 100%", "motion": "bends SiF₆ groups"}, {"frequency_cm-1": 468, "symmetry": "A1 (∥ c)", "relative_intensity": 7, "raman_active": true, "kinetic_energy": "F 81%, Si 19%", "motion": "bends SiF₆ groups"}, {"frequency_cm-1": 473, "symmetry": "E2", "relative_intensity": null, "raman_active": true, "kinetic_energy": "F 94%", "motion": "stretches Si–F antisymmetrically"}, {"frequency_cm-1": 476, "symmetry": "E1 (⊥ c)", "relative_intensity": 13, "raman_active": true, "kinetic_energy": "F 81%, Si 19%", "motion": "bends SiF₆ groups"}, {"frequency_cm-1": 478, "symmetry": "E2", "relative_intensity": null, "raman_active": true, "kinetic_energy": "F 87%", "motion": "bends SiF₆ groups"}, {"frequency_cm-1": 479, "symmetry": "B1", "relative_intensity": null, "raman_active": false, "kinetic_energy": "F 88%", "motion": "bends SiF₆ groups"}, {"frequency_cm-1": 483, "symmetry": "E1 (⊥ c)", "relative_intensity": 0, "raman_active": true, "kinetic_energy": "F 99%", "motion": "stretches Si–F antisymmetrically"}, {"frequency_cm-1": 649, "symmetry": "B1", "relative_intensity": null, "raman_active": false, "kinetic_energy": "F 100%", "motion": "stretches Si–F symmetrically"}, {"frequency_cm-1": 649, "symmetry": "A1 (∥ c)", "relative_intensity": 0, "raman_active": true, "kinetic_energy": "F 100%", "motion": "stretches Si–F symmetrically"}, {"frequency_cm-1": 717, "symmetry": "E1 (⊥ c)", "relative_intensity": 100, "raman_active": true, "kinetic_energy": "Si 62%, F 38%", "motion": "stretches Si–F antisymmetrically"}, {"frequency_cm-1": 718, "symmetry": "A1 (∥ c)", "relative_intensity": 48, "raman_active": true, "kinetic_energy": "Si 61%, F 39%", "motion": "stretches Si–F antisymmetrically"}, {"frequency_cm-1": 727, "symmetry": "E2", "relative_intensity": null, "raman_active": true, "kinetic_energy": "Si 63%, F 37%", "motion": "stretches Si–F antisymmetrically"}, {"frequency_cm-1": 796, "symmetry": "B1", "relative_intensity": null, "raman_active": false, "kinetic_energy": "Si 64%, F 36%", "motion": "stretches Si–F antisymmetrically"}]}, "ground_state": {"method": "r²SCAN", "program": "dft", "energy_above_hull_meV_per_atom": 0, "magnetic_order": "none"}, "notes_on_the_results": {"notes": ["The Born charges, as means over directions and each element's atoms, are 1.19 for K, 3.33 for Si and −0.95 for F. A line's dipole needn't follow from the mean Born charges, since their principal values run from −1.33 to −0.71 for F."]}, "run_times": {"this_property": ["r²SCAN DFPT Γ-point phonons, permittivity and Born charges with their ground state (18 atoms, 48 k-points, further k-points of its own for the field's response): 27 s on 16 vCPUs (AMD EPYC)."]}}